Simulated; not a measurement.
{"formula": "CaNbGe", "space_group": "P4/nmm", "property": "orbital make-up of the electronic states", "method": {"name": "r²SCAN, with Löwdin's projections of the states", "program": "our DFT code", "known_error": "In our tests on 61 crystals, our DFT code and VASP agreed within 0.05 eV on a centre and 1 point on a share nine times in ten, but another choice of orbitals often changes a share by 10 to 60% of itself, and typically moves a centre by 0.1 eV, or by 0.3 for an early metal's d and 0.7 for a metal's p."}, "notes": ["Our DFT code projects the states on free atoms' orbitals, made orthogonal by Löwdin's method, and our own script averages over energy, so counts and shares are approximate.", "A shell's centre is the mean energy of the middle 80% of its filled states, over all its element's atoms, and its marks are the means around their 10% and 90% points. Its count includes its share of the bonds, so a formally empty shell has one too.", "Energies are from the Fermi level, and states are counted down to −17 eV. A shell may have gaps between its marks, so its centre is a mean and needn't be a level. Weight in a distant band can pull a mark far out, and the centre too.", "Densities of states are of both spins, and are converged to about 5%, except beside narrow peaks and in dips. Those at the Fermi level are averaged over about 0.1 eV, so beside a steep edge they take in its tail.", "The rest of the states lies in shells that aren't named, such as most elements' outer s, or in no orbital, as between the atoms. Most metals' empty p shells aren't projected on, so their neighbours' counts and shares take in part of that weight.", "The empty d shell of Ca is projected on for the shares, and not for the counts.", "The d shell of Ca is wide enough to take in part of the neighbours' states, so its weight at the Fermi level can be too high."], "values": {"filled_shells": {"Nb 4d": {"electrons_per_atom": 4.3, "centre_eV": -1.46, "lower_mark_eV": -4.2, "upper_mark_eV": -0.3}, "Ge 4s": {"electrons_per_atom": 1.5, "centre_eV": -8.2, "lower_mark_eV": -8.7, "upper_mark_eV": -5.4}, "Ge 4p": {"electrons_per_atom": 3.6, "centre_eV": -1.92, "lower_mark_eV": -3.4, "upper_mark_eV": -0.4}}, "states_at_the_fermi_level_per_eV_per_atom": 0.53, "mean_states_per_eV_per_atom_in_ranges_from_the_fermi_level": {"−1.5 to 0 eV": 0.88, "−0.3 to 0 eV": 0.92, "0 to 0.3 eV": 0.34, "0 to 1.5 eV": 0.42}, "shares_at_the_fermi_level_percent": {"Nb 4d": 55, "Ge 4p": 28, "Ca 3d": 13, "Ge 4s": 1, "the rest": 4}, "states_at_the_fermi_level_per_eV_per_atom_of_its_element": {"Ca 3d": 0.2, "Nb 4d": 0.86, "Ge 4s": 0.012, "Ge 4p": 0.44}}, "structure": {"origin_choice": 2, "cell": {"a": 4.068, "c": 8.001}, "sites": [["Ca", "2c", 0.25, 0.25, 0.3442], ["Nb", "2a", 0.75, 0.25, 0], ["Ge", "2c", 0.25, 0.25, 0.7655]], "relaxed_in": "r²SCAN", "starting_structure": "a calculated one from the Alexandria database"}, "ground_state": {"method": "r²SCAN", "program": "our DFT code", "energy_above_hull_meV_per_atom": 70, "magnetic_order": "none"}, "notes_on_the_results": {"notes": ["Within 1.5 eV of the Fermi level the density of states, per eV and atom and averaged over about 0.1 eV, is highest (1.38) at −0.35 eV. It stays above half of that from −0.93 to −0.08 eV. Within 1.5 eV of the Fermi level it is lowest (0.12) at +0.60 eV."]}, "run_times": {"this_property": ["Our DFT code, r²SCAN single point with density of states, 6 runs (6 atoms, 2,048-point k-mesh for the density of states, spin-polarised): from 24 s (405 k-points) to 40 s (1,183 k-points) on 16 vCPUs (AMD EPYC), summing to 3.4 min.", "Of these, the runs added for the analysis of the shells (methods run: r²SCAN) used 27 vCPU-minutes.", "Of these, the runs added for the analysis of the Fermi level (methods run: r²SCAN) used 27 vCPU-minutes.", "A calculation may also rest on runs that weren't added for it."]}}